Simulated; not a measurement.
{"formula": "Sr3OS2", "space_group": "P-3m1", "property": "spin–orbit splittings at the band edges", "method": {"name": "r²SCAN with spin–orbit coupling", "program": "dft", "known_error": "In our tests on 11 semiconductors with no atom heavier than tellurium, r²SCAN's split-off energies were typically 5% under the measured ones (in Carrier and Wei, arXiv:cond-mat/0403409), while its gaps are usually too narrow, and its spin splittings have had only one test against measurement (Sakano et al., arXiv:1205.3005)."}, "notes": ["The bands, and so the gap, were made self-consistent with spin–orbit coupling, with no atom moved.", "The crystal has an inversion, which with time reversal keeps every level twofold, so no band's spins are split.", "The remaining notes are on the crystal's structure and ground state.", "The gap in r²SCAN is typically 20 to 30% too narrow, by our tests."], "structure": {"cell": {"a": 4.052, "c": 10.024}, "sites": [["Sr", "1a", 0, 0, 0], ["Sr", "2d", "1/3", "2/3", 0.361], ["O", "1b", 0, 0, 0.5], ["S", "2d", "1/3", "2/3", 0.8193]], "relaxed_in": "r²SCAN", "starting_structure": "a calculated one from the Open Quantum Materials Database"}, "values": {"r²SCAN_gap_without_the_coupling_eV": 2.86, "r²SCAN_gap_with_the_coupling_eV": 2.83, "valence_top_at": "Γ", "conduction_bottom_at": "M", "valence_spin_splitting_meV": 0, "valence_spin_splitting_coefficient_α_eV_Å": 0, "conduction_spin_splitting_meV": 0, "conduction_spin_splitting_coefficient_α_eV_Å": 0}, "ground_state": {"method": "r²SCAN", "program": "dft", "energy_above_hull_meV_per_atom": 103, "magnetic_order": "none"}, "notes_on_the_results": {"notes": ["Without the coupling, the valence edge at Γ has three levels within 282 meV. With it, the second pair of levels there lies 58 meV lower than the first, and the third 321 meV lower. The closest fit to one threefold level has a split-off energy of 97 meV. That doesn't count as a value, since unrelated levels can fit an energy so far under their spread by chance.", "Without the coupling, the conduction edge isn't a threefold level that lies clear of the other bands, so it gets no split-off energy."]}, "run_times": {"this_property": ["r²SCAN+SOC single point with band energies (6 atoms, 72 k-points, with a search for the band edges over many further k-points): 7 s on 16 vCPUs (AMD EPYC)."]}}